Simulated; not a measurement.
{"formula": "MgCr2S4", "space_group": "Fd-3m", "property": "surface energy and band edges", "of": {"face": "(1 1 0)", "terminations": ["half a plane of S, with Cr at 0.18 Å beneath it as cut", "half a plane of S, with MgCrS2 at 1.62 Å beneath it as cut"]}, "method": {"name": "r²SCAN on a slab", "program": "dft"}, "notes": ["The cut leaves half of one plane on each side, and a face that ends in a whole plane can have very different values.", "The cut breaks 9.6 Cr–S (2.42 Å) and 4.1 Mg–S (2.43 Å) bonds per nm², for the two new faces together.", "The slab's two sides differ, so its energy and stress are their means, and any pair of numbers is in the order of the terminations.", "The slab is bare and stoichiometric. A learned potential (PET-OMat) chose its cut.", "The remaining notes are on the crystal's structure and ground state.", "r²SCAN can choose the wrong magnetic order, or give one to a crystal that really has none."], "caution": "Some of these results are doubtful; see the notes after them.", "structure": {"origin_choice": 2, "cell": {"a": 10.179}, "sites": [["Mg", "8a", 0.125, 0.125, 0.125], ["Cr", "16d", 0.5, 0.5, 0.5], ["S", "32e", 0.2626, 0.2626, 0.2626]], "relaxed_in": "r²SCAN", "starting_structure": "a calculated one from the Materials Project", "slab": {"atoms": 140, "thickness_A": 18.0, "surface_cell": {"a": 10.18, "b": 14.4, "gamma": 90.0}}}, "values": {"mean_surface_energy_J_per_m2": null, "ionisation_energy_eV": null, "electron_affinity_eV": null}, "ground_state": {"method": "r²SCAN", "program": "dft", "energy_above_hull_meV_per_atom": 0, "magnetic_order": "ferromagnetic"}, "notes_on_the_results": {"notes": ["As cut, the slab has an electric field inside, from a polar cut or from charge that passes between its sides, and it wasn't relaxed. Another termination of this face needn't have one. Such a field tilts a slab's levels, and makes its energy depend on its thickness. So its figures are unreliable, and none is given as a value.", "The remaining notes are on the crystal's structure and ground state.", "Without a U, the gap in r²SCAN of a compound with moments on an open d shell can be several times too narrow."], "on_the_method": {"known_error": "None applies, since it gives no value."}}, "run_times": {"this_property": ["The learned potential PET-OMat, first guess at the structure, which DFT may not use (14 atoms): 11 s on 4 vCPUs (AMD EPYC).", "The learned potential PET-OMat, screening and relaxations of candidate slabs, 4 runs: from 2.0 min (at most 96 atoms, 1 face) to 6.3 min (at most 96 atoms, 7 faces) on 16 vCPUs (AMD EPYC), summing to 16 min.", "r²SCAN single point, 21 runs (spin-polarised): from 16 s (28 atoms, 56 k-points) to 14 min (84 atoms, 32 k-points, cell with vacuum) on 16 vCPUs, summing to 67 min.", "r²SCAN single point, 7 runs (spin-polarised): from 7 s (14 atoms, 45 k-points) to 4.1 min (14 atoms, 832 k-points) on 4 vCPUs, summing to 9.0 min.", "r²SCAN single point (56 atoms, 40 k-points, spin-polarised, cell with vacuum): 7 s on one H100 GPU.", "r²SCAN single point (140 atoms, 24 k-points, spin-polarised, cell with vacuum): 17 min on 32 vCPUs (Intel Xeon).", "r²SCAN relaxation in a fixed cell, 7 runs (spin-polarised, cell with vacuum): from 61 s (42 atoms, 6 k-points, 6 steps) to 6.5 min (84 atoms, 18 k-points, 8 steps) on 16 vCPUs (Intel Xeon), summing to 23 min.", "r²SCAN relaxation in a fixed cell (56 atoms, 6 k-points, spin-polarised, cell with vacuum, 6 steps): 6 s on one H100 GPU.", "r²SCAN single point with band energies (84 atoms, 8 k-points, bands at 17 k-points, spin-polarised, cell with vacuum): 9.3 min on 16 vCPUs (Intel Xeon).", "r²SCAN single point with band energies (14 atoms, 3×3×3 k-mesh, bands at 1 k-point, spin-polarised): 4 s on 4 vCPUs (AMD EPYC).", "HSE06 single point with band energies (14 atoms, 3×3×3 k-mesh, bands at 2 k-points, spin-polarised): 29 s on 16 vCPUs (Intel Xeon).", "HSE06 single point, 3 runs (6 k-points, spin-polarised, cell with vacuum): from 8.5 min (42 atoms) to 15 min (56 atoms) on 16 vCPUs (Intel Xeon), summing to 37 min.", "Together these used 51 vCPU-hours and 13 s of an H100.", "These runs were for 6 cuts of its faces together."]}}